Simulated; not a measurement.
{"subject": "Segregation of H as an interstitial to the Σ5 (210)[001] symmetric tilt boundary of Al3Sc (L12)", "series": ["Guests as interstitials at the Σ5 (210)[001] symmetric tilt boundary of Al3Sc (L12), in which the guest changes", "H as an interstitial at the grain boundaries of Al3Sc (L12), in which the boundary changes"], "method": "Plane-wave PAW r²SCAN, at a cutoff of 510 eV, with no spin–orbit coupling, zero-point energy or entropy. The periodic cell has 168 sites and one guest for every 1.12 nm² of the boundary, 9.1 Å from its images. Its size is fixed, and its second boundary, whose atoms are held, is 13.2 Å away. The learned potential PET-MAD proposed forms at the boundary from 65 starts. r²SCAN relaxed 6 of those forms, mostly the likeliest to be lowest. The perfect crystal, in a cell of 108 sites, was searched likewise. Throughout, the perfect crystal included, the guest is an added atom. It may prefer another sort of site, which isn't compared here. A guest beside a vacancy wasn't tried, and a large one may lie lower there. Relaxations ran to 0.015 eV/Å, looser than the program's default, on 3 k-points with a Gaussian smearing of 0.25 eV. Each energy is a single point on 18 k-points, at a smearing of 0.15 eV, with a search for lower electronic states, extrapolated to no smearing. In those the program solves a few k-points and interpolates to the rest, which isn't its default, and the search's trials take a coarser mesh. The other cells' meshes are about as dense. The other methods are such single points on r²SCAN's lowest structures, scaled to their own volume of Al3Sc: PBEsol (480 eV, lengths × 0.9961) and RPBE (480 eV, lengths × 1.0128). Neighbours are an element's atoms up to 1.25 times as far as its nearest. A Bader charge is left out where the program warned that the basins are ill-defined. A segregation energy is a form's energy less that of the guest's lowest form in the perfect crystal, so a negative one means that the boundary binds it. Whether the guest would dissolve or precipitate isn't tested.", "known_errors": "In our tests on 6 cases in conducting compounds, twice the area moved the lowest segregation energy by 0.03 eV on average (3% of the mean size, and at most 0.05 eV), and the change in the work of separation by 0.02 eV on average (2% of the mean size, and at most 0.03 eV). Harder searches on other potentials found a form over 0.05 eV lower, in the bulk or at the boundary, in 1 of 20 random cases, and on the faces in 1 of 20. The wider cells were of NiAl, RuAl and TiN, the searches were in those, ZrN and TaN, and neither had a silicide or an antisite. An added guest in a conducting compound has many forms. ", "lab_check": "Too few measurements could be compared to pass or fail our segregation energies in conducting compounds. Against the only one, a loosely measured free energy in NiAl, r²SCAN bound the guest too strongly, by 438% of the measured size.", "clean_boundary": {"method": "r²SCAN", "crystal": "L12", "sigma": 5, "disorientation_deg": 36.87, "energy_J_m2": 0.9, "excess_volume_A": 0.41, "work_of_separation_J_m2": 2.28, "roomiest_hole_radius_A": 2.34, "roomiest_hole_radius_in_the_bulk_A": 2.04, "repeat_in_coincidence_cells": 1, "found_by": "A search of 1,721 trials on interatomic potentials, ranked by the learned PET-MAD, varied the grains' slide, the boundary's number of atoms and its repeat, at the crystal's composition. r²SCAN relaxed the lowest candidates, and this is the lowest of those that ended soundly, or the simplest that ties with it. Another form lies within 3% of its energy."}, "in_the_perfect_crystal": [{"form": "interstitial", "r²SCAN": {"nearest_site_of_the_clean_cell_A": 1.67, "guest_to_neighbours_A": {"Al": [1.81, 1.82], "Sc": [2.07, 2.07]}, "guest_Voronoi_volume_A3": 9.4, "largest_move_of_the_host_A": 0.14, "guest_Bader_charge_e": -1.11}}, {"form": "interstitial", "r²SCAN": {"nearest_site_of_the_clean_cell_A": 1.71, "guest_to_neighbours_A": {"Al": [1.84, 1.84, 1.85], "Sc": [1.92]}, "guest_Voronoi_volume_A3": 10.1, "largest_move_of_the_host_A": 0.13, "guest_Bader_charge_e": -1.16, "above_the_lowest_eV": 0.0}}], "at_the_boundary": [{"form": "interstitial, 0.9 Å from the plane", "such_places_per_nm2": 10.71, "r²SCAN": {"nearest_site_of_the_clean_cell_A": 1.75, "guest_to_neighbours_A": {"Al": [1.79], "Sc": [2.04, 2.07]}, "guest_Voronoi_volume_A3": 12.0, "largest_move_of_the_host_A": 0.11, "segregation_energy_eV": -0.47}}, {"form": "interstitial, 1.4 Å from the plane", "such_places_per_nm2": 10.71, "r²SCAN": {"nearest_site_of_the_clean_cell_A": 1.75, "guest_to_neighbours_A": {"Al": [1.8], "Sc": [2.06, 2.13]}, "guest_Voronoi_volume_A3": 12.1, "largest_move_of_the_host_A": 0.09, "segregation_energy_eV": -0.47}}, {"form": "interstitial, 0.5 Å from the plane", "such_places_per_nm2": 5.36, "r²SCAN": {"nearest_site_of_the_clean_cell_A": 1.78, "guest_to_neighbours_A": {"Al": [1.82, 1.89], "Sc": [1.99]}, "guest_Voronoi_volume_A3": 12.4, "largest_move_of_the_host_A": 0.11, "segregation_energy_eV": -0.21}}, {"form": "interstitial, 2.4 Å from the plane", "such_places_per_nm2": 5.36, "r²SCAN": {"nearest_site_of_the_clean_cell_A": 1.63, "guest_to_neighbours_A": {"Al": [1.82, 1.83], "Sc": [2.06, 2.06]}, "guest_Voronoi_volume_A3": 9.6, "largest_move_of_the_host_A": 0.18, "segregation_energy_eV": -0.19}}, {"form": "interstitial, 0.7 Å from the plane", "such_places_per_nm2": 5.36, "r²SCAN": {"nearest_site_of_the_clean_cell_A": 1.72, "guest_to_neighbours_A": {"Al": [1.81, 1.91, 2.22], "Sc": [2.18, 2.19]}, "guest_Voronoi_volume_A3": 10.3, "largest_move_of_the_host_A": 0.13, "segregation_energy_eV": -0.18}}, {"form": "interstitial, 0.4 Å from the plane", "such_places_per_nm2": 5.36, "r²SCAN": {"nearest_site_of_the_clean_cell_A": 1.67, "guest_to_neighbours_A": {"Al": [1.78, 1.83], "Sc": [2.12, 2.13]}, "guest_Voronoi_volume_A3": 10.0, "largest_move_of_the_host_A": 0.12, "segregation_energy_eV": -0.16}}], "lowest_form": {"segregation_energy_eV": {"r²SCAN": -0.47, "PBEsol": -0.46, "RPBE": -0.45}, "agreement": "The methods agree on the sign. In r²SCAN, PBEsol and RPBE the boundary binds the guest. They span 0.02 eV, or 4% of the largest."}, "cohesion": {"method": "The cell is parted at the weakest cut that was found for the clean boundary (others may be as weak) by 13 Å of vacuum, with a dipole correction, and relaxed. The change in the work of separation is the guest's energy on the faces less that in its lowest form at the boundary (Rice and Wang's measure), so a positive one strengthens it and a negative one embrittles it. This is ideal brittle parting, with no plasticity, and it matters only as far as the guest gathers there. r²SCAN relaxed 3 of the potential's forms on the faces.", "lab_check": "Too few measurements could be compared to pass or fail our changes to cohesion in conducting compounds. r²SCAN had the right sign for 0 of 2 guests that mechanical tests find to strengthen NiAl's boundaries, or for 2 of 2 with the guest left where the cut finds it. No other compound was checked.", "with_the_guest_in_its_lowest_form_on_or_just_under_either_face": {"form": "added, 0.3 Å beneath the outermost plane of a face that ends in Al, though open to the vacuum", "r²SCAN": {"guest_to_neighbours_A": {"Al": [1.76], "Sc": [2.2, 2.21]}, "largest_move_of_the_host_A": 0.12, "guest_Bader_charge_e": -0.85, "change_in_work_function_eV": -0.02, "segregation_energy_eV": -1.13}, "change_in_work_of_separation_eV_per_guest": {"r²SCAN": -0.66, "PBEsol": -0.56, "RPBE": -0.6}, "at_this_coverage": {"r²SCAN": {"J_m2": -0.09, "percent_of_the_clean_work": -4.1}}, "agreement": "The methods agree on the sign. In r²SCAN, PBEsol and RPBE it lowers the work of separation of the boundary. They span 0.10 eV, or 15% of the largest."}, "with_the_guest_left_where_that_cut_finds_it": {"form": "added, 0.5 Å beyond the outermost plane of a face that ends in Al", "r²SCAN": {"guest_to_neighbours_A": {"Al": [1.71]}, "largest_move_of_the_host_A": 0.25, "guest_Bader_charge_e": -0.83, "change_in_work_function_eV": -0.16, "segregation_energy_eV": -1.06}, "change_in_work_of_separation_eV_per_guest": {"r²SCAN": -0.59, "PBEsol": -0.46, "RPBE": -0.53}, "at_this_coverage": {"r²SCAN": {"J_m2": -0.08, "percent_of_the_clean_work": -3.7}}, "agreement": "The methods agree on the sign. In r²SCAN, PBEsol and RPBE it lowers the work of this parting, which isn't the easiest. They span 0.13 eV, or 22% of the largest."}}, "structure": {"about": "The lowest form at the boundary, relaxed in r²SCAN, in Å, from the guest outwards. The boundary is normal to z.", "cell": [[12.26, 0.0, 0.0], [0.0, 9.138, 0.0], [0.0, 0.0, 26.415]], "atoms": "H 0.00 0.00 0.00; Al 1.54 0.86 0.33; Sc -0.52 0.89 -1.76; Sc -0.53 -0.13 2.00; Al 1.59 -1.29 -1.17; Al -2.60 0.87 0.32; Al 1.52 -2.07 1.33; Al -0.56 2.67 1.01; Al -2.61 -1.26 -1.15; Al -0.52 -2.00 -2.85; Al -2.58 -2.06 1.32; Sc -0.53 -3.59 -0.07; Al 1.50 1.67 2.94; Al 1.49 3.31 -0.71; Sc 3.53 0.91 -1.81; Sc 3.54 -0.16 2.03; Al 1.51 -0.20 -3.80; Al -0.54 -2.91 2.89; Al -2.58 1.67 2.94; Al -2.59 3.34 -0.72; Al 1.50 -1.06 3.88; Al 1.50 2.48 -3.19; Al 3.57 2.61 0.99; Al -2.57 -0.20 -3.79; Al 1.52 -3.75 -2.21; Al -2.58 -1.06 3.87; Al -2.57 2.48 -3.18; Al -0.54 0.75 4.76; Al 3.56 -2.02 -2.88; Al -2.58 -3.72 -2.20; Al 1.51 4.42 1.93; Al -0.54 1.61 -4.76; Sc -4.63 -0.16 2.03; Sc -4.63 0.92 -1.81; Sc 3.56 -3.63 -0.07; Sc -0.54 3.49 3.82; Al -4.63 2.60 0.99; Al 3.55 -2.93 2.89; Al -2.58 4.42 1.93; Al 5.59 0.84 0.32; Al -4.62 -2.00 -2.87; Sc -0.53 -1.12 -5.68; Al 1.51 -2.94 -4.82; Al 5.59 -1.27 -1.15; Sc -4.63 -3.60 -0.07; Sc -0.54 4.38 -3.90; Al 3.54 0.75 4.77; Sc -0.54 -1.99 5.67; Al 5.58 -2.06 1.32; Al 3.55 1.61 -4.77; Al -4.63 -2.93 2.89; Al -2.58 -2.93 -4.82; Al 1.50 -3.82 4.71; Sc 3.54 3.47 3.81; Al 1.50 2.57 5.67; Al 5.59 1.66 2.94; Al 5.61 3.32 -0.73; Al -2.58 -3.82 4.71; Al -4.63 0.75 4.77; Al -2.58 2.57 5.67; Al 5.59 -0.20 -3.80; Al 1.50 -0.17 6.62; Al 1.51 0.72 -6.59; Sc 3.55 -1.12 -5.69; Al -4.62 1.61 -4.76; Sc 3.56 4.37 -3.92; Al 1.51 3.47 -5.75; Al 5.59 -1.07 3.87; Al 5.59 2.48 -3.19; Sc -4.63 3.48 3.81; Sc 3.55 -2.00 5.67; Al 5.59 -3.74 -2.21; Al -2.58 0.72 -6.58; Al -2.58 -0.17 6.62; Al -2.58 3.48 -5.74; Al 5.59 4.41 1.93; Sc -4.62 -1.12 -5.68; Sc -4.62 4.38 -3.91; Sc -4.63 -2.00 5.67; Al -0.53 -3.85 -6.64; Sc -0.54 1.67 7.52; Al -0.54 4.40 6.57; Al 1.51 -2.02 -7.54; Al 5.60 -2.94 -4.83; Sc -0.54 2.55 -7.54; Al 1.50 -2.93 7.46; Al -2.58 -2.02 -7.54; Al 5.59 -3.83 4.71; Al 5.59 2.57 5.67; Al -2.58 -2.93 7.46; Al -0.54 -0.19 -8.43; Al 3.55 -3.85 -6.65; Sc 3.55 1.67 7.53; Al -0.54 -1.06 8.44; Al 3.55 4.40 6.56; Al 5.59 -0.17 6.62; Al 5.60 0.72 -6.59; Sc 3.55 2.55 -7.54; Al 5.60 3.48 -5.75; Al -4.62 -3.85 -6.64; Sc -4.62 1.67 7.52; Al 3.55 -0.19 -8.44; Al -4.63 4.40 6.57; Sc -4.62 2.55 -7.54; Al 1.50 3.48 8.39; Al 3.55 -1.07 8.44; Al -2.58 3.48 8.39; Al 1.50 0.74 9.41; Al 1.51 1.62 -9.33; Al 5.60 -2.02 -7.54; Al -4.62 -0.19 -8.44; Al 1.51 4.38 -8.49; Al -4.63 -1.07 8.44; Al 5.59 -2.93 7.46; Al -2.58 0.74 9.41; Al -2.58 1.62 -9.33; Sc -0.54 -2.92 -9.40; Al -2.58 4.38 -8.49; Sc -0.54 -3.83 9.30; Al 1.51 -1.94 10.02; Al 1.51 -1.10 -10.26; Sc 3.55 -2.92 -9.40; Al -2.58 -1.94 10.02; Al -2.58 -1.10 -10.26; Al 5.59 3.48 8.39; Al -0.54 2.54 10.34; Sc 3.55 -3.84 9.30; Sc -4.62 -2.92 -9.40; Al -0.54 3.49 -10.31; Al 5.59 0.73 9.41; Al 5.60 1.62 -9.33; Sc -4.63 -3.84 9.30; Al 5.60 4.38 -8.49; Sc -0.54 0.72 -11.17; Al 3.55 2.54 10.34; Sc -0.54 -0.39 11.40; Al 3.55 3.49 -10.32; Al -4.62 2.54 10.34; Al 5.59 -1.94 10.02; Al 5.59 -1.10 -10.26; Sc 3.55 0.72 -11.17; Al -4.62 3.49 -10.31; Al 1.51 4.29 11.01; Sc 3.55 -0.39 11.40; Al 1.51 -3.84 -11.28; Al -2.58 4.29 11.01; Sc -4.62 0.72 -11.17; Al -2.58 -3.84 -11.28; Al 1.51 2.62 -11.89; Al 1.51 1.81 12.06; Sc -4.62 -0.39 11.40; Al -0.54 -2.03 -12.21; Al -2.58 2.62 -11.89; Al -2.58 1.81 12.06; Al 1.51 -2.76 12.49; Al 3.55 -2.03 -12.21; Al 1.51 -0.28 -12.88; Al -2.58 -2.76 12.49; Al 5.59 4.29 11.01; Al -2.58 -0.28 -12.88; Al 5.59 -3.84 -11.28; Al -4.62 -2.03 -12.21; Al 5.60 2.62 -11.89; Al 5.59 1.81 12.06; Sc -0.54 4.18 13.14; Al 5.59 -2.76 12.49; Al 5.59 -0.28 -12.88; Sc 3.55 4.18 13.14; Sc -4.62 4.18 13.14"}, "run_times": ["relaxations with the learned potential PET-MAD, which propose the guest's sites, 3 runs (108 to 168 atoms): 119 to 367 s each on 16 vCPUs (AMD EPYC, Intel Xeon).", "r²SCAN relaxation, 17 runs (108 to 169 atoms): 79 to 350 s each on 8 vCPUs (AMD EPYC).", "r²SCAN single point, with a search for lower electronic states, in the DFT code, 3 runs (108 to 109 atoms): 247 to 416 s each on 8 vCPUs (AMD EPYC).", "PBEsol stresses of the perfect crystal, for its lattice, in the DFT code (4 atoms): 5 s on 16 vCPUs (AMD EPYC).", "PBEsol single point, with a search for lower electronic states, in the DFT code, 2 runs (108 to 109 atoms): 119 to 137 s each on 8 vCPUs (AMD EPYC).", "RPBE stresses of the perfect crystal, for its lattice, in the DFT code (4 atoms): 5 s on 16 vCPUs (AMD EPYC).", "RPBE single point, with a search for lower electronic states, in the DFT code, 2 runs (108 to 109 atoms): 141 to 166 s each on 8 vCPUs (AMD EPYC).", "r²SCAN single point, with a search for lower electronic states, in the DFT code, 5 runs (168 to 169 atoms): 30 to 46 s each on one H200.", "r²SCAN single point, with a search for lower electronic states, in the DFT code, 5 runs (168 to 169 atoms): 34 to 61 s each on one H100.", "PBEsol single point, with a search for lower electronic states, in the DFT code, 5 runs (168 to 169 atoms): 20 to 31 s each on one H200.", "RPBE single point, with a search for lower electronic states, in the DFT code, 3 runs (169 atoms): 23 to 36 s each on one H100.", "RPBE single point, with a search for lower electronic states, in the DFT code, 2 runs (168 atoms): 20 to 35 s each on one H200."]}